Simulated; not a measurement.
{"formula": "CaMnHf2N4", "space_group": "Cmcm", "property": "Bader charges", "method": {"name": "r²SCAN, with Bader's analysis of the density", "program": "our DFT code", "known_error": "In our tests on over 100 crystals, our DFT code's and VASP's mean charges of an element differed by 0.01 e in the median, and by about 0.3 e at most, in perchlorates, where our DFT code's match a calculation with all the electrons."}, "notes": ["Sites are numbered by element in the order of the structure's list, and are given only where an element's atoms differ by 0.05 e or more.", "A Bader charge is not an oxidation state: in a salt it's usually smaller, and in an alloy it also counts how the atoms share the space.", "Our own script averages the atoms' charges, and gives any maximum of the density on a bond between two like atoms of a non-metal or metalloid to those atoms.", "Electrons between the atoms, as in an electride, count as an atom's unless the density has a maximum there.", "The values leave out spin–orbit coupling.", "The remaining notes are on the crystal's structure and ground state.", "r²SCAN can give a metal moments that are too large, or that the real one lacks, and can choose the wrong order."], "caution": "The crystal's structure or ground state is in some doubt; see the notes after the results.", "structure": {"cell": {"a": 3.23, "b": 10.953, "c": 11.38}, "sites": [["Ca", "4c", 0, 0.1018, 0.25], ["Mn", "4c", 0, 0.8356, 0.25], ["Hf", "8f", 0, 0.367, 0.0481], ["N", "4a", 0, 0, 0], ["N", "4c", 0, 0.4375, 0.25], ["N", "8f", 0, 0.261, 0.6055]], "relaxed_in": "r²SCAN", "starting_structure": "a calculated one from the Alexandria database"}, "values": {"mean_charges_e": {"Ca": 1.49, "Mn": 1.12, "Hf": 2.33, "N": -1.81}, "charges_of_unlike_sites_e": {"N1": -1.86, "N2": -1.77, "N3": -1.81}, "mean_basin_volumes_Å3": {"Ca": 12.3, "Mn": 9.6, "Hf": 10.8, "N": 14.3}}, "ground_state": {"method": "r²SCAN", "program": "our DFT code", "energy_above_hull_meV_per_atom": 87, "magnetic_order": "antiferromagnetic"}, "notes_on_the_results": {"notes": ["The remaining notes are on the crystal's structure and ground state.", "The ground state's bands, in r²SCAN, touch or overlap only slightly, and that functional can close a real gap."]}, "run_times": {"this_property": ["Our DFT code, r²SCAN single point with Bader charges (32 atoms, 320 k-points, spin-polarised): 11 min on 16 vCPUs (Intel Xeon)."]}}